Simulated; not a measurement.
{"formula": "Sc4Ga3Al", "space_group": "Pmm2", "property": "Bader charges", "method": {"name": "r²SCAN, with Bader's analysis of the density", "program": "our DFT code", "known_error": "In our tests on over 100 crystals, our DFT code's and VASP's mean charges of an element differed by 0.01 e in the median, and by about 0.3 e at most, in perchlorates, where our DFT code's match a calculation with all the electrons."}, "notes": ["Sites are numbered by element in the order of the structure's list, and are given only where an element's atoms differ by 0.05 e or more.", "A Bader charge is not an oxidation state: in a salt it's usually smaller, and in an alloy it also counts how the atoms share the space.", "Our own script averages the atoms' charges, and gives any maximum of the density on a bond between two like atoms of a non-metal or metalloid to those atoms.", "Electrons between the atoms, as in an electride, count as an atom's unless the density has a maximum there."], "caution": "The crystal's structure or ground state is in some doubt; see the notes after the results.", "values": {"mean_charges_e": {"Sc": 1.48, "Ga": -1.74, "Al": -0.71}, "charges_of_unlike_sites_e": {"Sc1": 1.43, "Sc2": 1.5, "Sc3": 1.51, "Sc4": 1.49, "Ga1": -1.49, "Ga2": -1.51, "Ga3": -2.23}, "mean_basin_volumes_Å3": {"Sc": 12.9, "Ga": 28.5, "Al": 24.6}}, "structure": {"cell": {"a": 4.043, "b": 3.902, "c": 10.257}, "sites": [["Sc", "1a", 0, 0, 0], ["Sc", "1b", 0, 0.5, 0.2822], ["Sc", "1c", 0.5, 0, 0.5039], ["Sc", "1d", 0.5, 0.5, 0.7775], ["Ga", "1a", 0, 0, 0.7194], ["Ga", "1b", 0, 0.5, 0.5611], ["Ga", "1c", 0.5, 0, 0.2241], ["Al", "1d", 0.5, 0.5, 0.066]], "relaxed_in": "r²SCAN", "starting_structure": "a calculated one from the Alexandria database"}, "ground_state": {"method": "r²SCAN", "program": "our DFT code", "energy_above_hull_meV_per_atom": 37, "magnetic_order": "ferromagnetic", "kind_of_order_is_decided_in_this_method": false}, "notes_on_the_results": {"notes": ["The remaining notes are on the crystal's structure and ground state.", "The magnetic order is undecided, since the lowest states are too close to rank with confidence. DFT often gives a metal weak moments that the real one lacks, so this one's may not be real."]}, "run_times": {"this_property": ["Our DFT code, r²SCAN single point with Bader charges (8 atoms, 560 k-points, spin-polarised): 37 s on 16 vCPUs (AMD EPYC)."]}}